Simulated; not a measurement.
{"formula": "Ba2Sc2O5", "space_group": "P4/mmm", "property": "effective masses", "method": {"name": "r²SCAN without spin–orbit coupling or phonons, as the bare bands' conductivity masses, averaged over each edge's carriers at 300 K", "program": "The DFT code and BoltzTraP2 26.3.1", "known_error": "In our tests against HSE06 with spin–orbit coupling, r²SCAN's mean masses were 8% off for the electrons of 12 semiconductors and 13% off for the holes of nine, which were mostly too light."}, "notes": ["A carrier's mass is the harmonic mean over directions.", "The distance to the next band is the least at one k-point, among the states within 0.1 eV of the edge.", "Values are capped at 50 mₑ. A heavier mass is only rough, and the interpolation's noise can make it far too light.", "The remaining notes are on the crystal's structure and ground state.", "The gap in r²SCAN is typically 20 to 30% too narrow, by our tests."], "caution": "The crystal's structure or ground state is in some doubt; see the notes after the results.", "values": {"electron_mass_mₑ": 0.76, "electron_masses_by_direction_mₑ": {"in the ab plane": 0.74, "along c": 0.8}, "electron_density_of_states_mass_mₑ": 0.74, "effective_density_of_conduction_states_at_300_K_per_cm3": 1.6e+19, "conduction_bottom_at": "M", "distance_to_the_next_conduction_band_eV": 2.98, "hole_mass_mₑ": 1.5, "hole_masses_by_direction_mₑ": {"in the ab plane": 1.0, "along c": "over 50"}, "hole_density_of_states_mass_mₑ": 2.7, "effective_density_of_valence_states_at_300_K_per_cm3": 1.1e+20, "valence_top_at": "M", "distance_to_the_next_valence_band_eV": 0.03}, "structure": {"cell": {"a": 4.143, "c": 8.227}, "sites": [["Ba", "1a", 0, 0, 0], ["Ba", "1b", 0, 0, 0.5], ["Sc", "2h", 0.5, 0.5, 0.2389], ["O", "1c", 0.5, 0.5, 0], ["O", "4i", 0, 0.5, 0.2791]], "relaxed_in": "r²SCAN", "starting_structure": "a calculated one from the Alexandria database"}, "ground_state": {"method": "r²SCAN", "program": "dft", "energy_above_hull_meV_per_atom": 48, "magnetic_order": "none"}, "notes_on_the_results": {"notes": ["Holes, whose edge lies at M: 1.01 mₑ in the ab plane and 350 along c, with a harmonic mean of 1.51. Their density-of-states mass, with all bands and valleys, is 2.68 mₑ. At the edge's own wavevector, the next band lies 0.09 eV lower. Among the states within 0.1 eV of the edge, that vertical distance falls to about 0.03 eV.", "The remaining notes are on the crystal's structure and ground state.", "Another structure of this formula, one from the Materials Project in space group Pbam, lies 29 meV per atom below the crystal."]}, "run_times": {"this_property": ["r²SCAN single point with band energies, 3 runs (9 atoms, 64 k-points): from 8 s (bands at 50 k-points) to 13 s (bands at 142 k-points) on 4 vCPUs (AMD EPYC), summing to 33 s.", "r²SCAN single point with band energies, 2 runs (9 atoms, 64 k-points, bands at 320 k-points): 7 to 8 s each on 16 vCPUs (AMD EPYC).", "BoltzTraP2, band interpolation and Boltzmann transport (9 atoms, 3 bands, 315 irreducible k-points): 4 s on 4 vCPUs (Intel Xeon).", "Together these used 6.5 vCPU-minutes."]}}